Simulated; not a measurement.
{"series": "A free film of a compound in the phase tetragonal (P4₂/nmc) with (101) faces, 6 layers of cations thick, at its crystal's own lattice, bare, doped with 1 × (1 N for O and 1 F for O) in the cell", "what_changes": "the compound", "about": "These values are gathered from the members' own records, and the series may have further members that aren't given here. A pair of members is compared in the methods that have both. The methods disagree on it if two put it in opposite orders, each by more than any stated margin, and it's otherwise too close to tell if one is within that margin. Signs are counted likewise. A percentage is null where the mean size is within the margin. Agreement between methods doesn't show that they're right.", "quantities": [{"quantity": "the segregation energy from the second to the top layer, in eV for each atom of the first-named dopant", "methods_and_checks": ["Single points, in VASP unless another code is named, on r²SCAN+rVV10 structures that the learned potential PET-MAD searched, at 0 K with static nuclei. One-shot HSE06 is HSE06's energy and levels on r²SCAN+rVV10's orbitals, without self-consistency. Each member is in the lowest form that was found to keep its phase and its dopants' depth, and their sites in those needn't be alike. r²SCAN+rVV10's segregation energies, against 4 estimated from annealed surfaces (Y in ZrO2 and Al2O3, Ca in MgO and Mg in Al2O3): 143% off on average (our mark is 50%), and 3 are too large in size; 4 of 4 have the right sign. This missed our marks. Their trends across dopants, and the solution energies, are unchecked. A search with twice the effort, from another seed, found a lower form, by over 0.05 eV a cell, in 3 of 35 of the dopants' depths that keep their phase. The largest gain was 1.05 eV a cell, or 70% of their mean solution energy."], "members": [{"member": "HfO2", "note": "The film leaves its phase with the dopants in the second layer, so no value here counts from that. The undoped film may have such a lower form too, whether or not its own record has found one, so this doesn't show that the dopants cause it. With the dopants in the middle, a lower form only narrowly fails our mark for keeping the phase, so no value here counts from there."}, {"member": "ZrO2", "r²SCAN+rVV10": -0.758, "r²SCAN": -0.665, "PBEsol": -0.768, "LDA": -0.921, "one-shot HSE06": -0.665}, {"member": "Hf0.5Zr0.5O2", "note": "Its record lists doubts. With the dopants in the middle, a lower form only narrowly fails our mark for keeping the phase, so no value here counts from there.", "r²SCAN+rVV10": -0.475, "r²SCAN": -0.362, "PBEsol": -0.547, "LDA": -0.745, "one-shot HSE06": -0.392}], "agreement": {"margin": 0.03, "all methods": {"on_each_member's_sign": {"agree": 2, "disagree": 0}, "on_each_pair's_order": {"agree": 1, "disagree": 0}}, "r²SCAN against r²SCAN+rVV10": {"on_each_member's_sign": {"agree": 2, "disagree": 0}, "on_each_pair's_order": {"agree": 1, "disagree": 0}, "mean_difference": 0.103, "mean_absolute_difference_as_percent_of_the_mean_size": 16.7, "mean_absolute_difference_in_changes_between_members_as_percent_of_their_mean_size": 7.1}, "PBEsol against r²SCAN+rVV10": {"on_each_member's_sign": {"agree": 2, "disagree": 0}, "on_each_pair's_order": {"agree": 1, "disagree": 0}, "mean_difference": -0.041, "mean_absolute_difference_as_percent_of_the_mean_size": 6.7, "mean_absolute_difference_in_changes_between_members_as_percent_of_their_mean_size": 21.9}, "LDA against r²SCAN+rVV10": {"on_each_member's_sign": {"agree": 2, "disagree": 0}, "on_each_pair's_order": {"agree": 1, "disagree": 0}, "mean_difference": -0.217, "mean_absolute_difference_as_percent_of_the_mean_size": 35.1, "mean_absolute_difference_in_changes_between_members_as_percent_of_their_mean_size": 37.8}, "one-shot HSE06 against r²SCAN+rVV10": {"on_each_member's_sign": {"agree": 2, "disagree": 0}, "on_each_pair's_order": {"agree": 1, "disagree": 0}, "mean_difference": 0.088, "mean_absolute_difference_as_percent_of_the_mean_size": 14.3, "mean_absolute_difference_in_changes_between_members_as_percent_of_their_mean_size": 3.5}}}, {"quantity": "the solution energy in the top layer, against free HF, NH3 and H2O at 0 K, in eV for each atom of the first-named dopant", "methods_and_checks": ["Single points, in VASP unless another code is named, on r²SCAN+rVV10 structures that the learned potential PET-MAD searched, at 0 K with static nuclei. One-shot HSE06 is HSE06's energy and levels on r²SCAN+rVV10's orbitals, without self-consistency. Each member is in the lowest form that was found to keep its phase and its dopants' depth, and their sites in those needn't be alike. r²SCAN+rVV10's segregation energies, against 4 estimated from annealed surfaces (Y in ZrO2 and Al2O3, Ca in MgO and Mg in Al2O3): 143% off on average (our mark is 50%), and 3 are too large in size; 4 of 4 have the right sign. This missed our marks. Their trends across dopants, and the solution energies, are unchecked. A search with twice the effort, from another seed, found a lower form, by over 0.05 eV a cell, in 3 of 35 of the dopants' depths that keep their phase. The largest gain was 1.05 eV a cell, or 70% of their mean solution energy."], "members": [{"member": "HfO2", "note": "The film leaves its phase with the dopants in the second layer, so no value here counts from that. The undoped film may have such a lower form too, whether or not its own record has found one, so this doesn't show that the dopants cause it. With the dopants in the middle, a lower form only narrowly fails our mark for keeping the phase, so no value here counts from there.", "r²SCAN+rVV10": 1.112, "r²SCAN": 1.097, "PBEsol": 0.939, "LDA": 0.991, "one-shot HSE06": 0.924}, {"member": "ZrO2", "r²SCAN+rVV10": 0.987, "r²SCAN": 0.977, "PBEsol": 0.815, "LDA": 0.88, "one-shot HSE06": 0.814}, {"member": "Hf0.5Zr0.5O2", "note": "Its record lists doubts. With the dopants in the middle, a lower form only narrowly fails our mark for keeping the phase, so no value here counts from there.", "r²SCAN+rVV10": 1.084, "r²SCAN": 1.071, "PBEsol": 0.903, "LDA": 0.942, "one-shot HSE06": 0.891}], "agreement": {"margin": 0.03, "all methods": {"on_each_member's_sign": {"agree": 3, "disagree": 0}, "on_each_pair's_order": {"agree": 2, "disagree": 0, "too_close_to_tell": 1}}, "r²SCAN against r²SCAN+rVV10": {"on_each_member's_sign": {"agree": 3, "disagree": 0}, "on_each_pair's_order": {"agree": 2, "disagree": 0, "too_close_to_tell": 1}, "mean_difference": -0.0127, "mean_absolute_difference_as_percent_of_the_mean_size": 1.2, "mean_absolute_difference_in_changes_between_members_as_percent_of_their_mean_size": 4.0}, "PBEsol against r²SCAN+rVV10": {"on_each_member's_sign": {"agree": 3, "disagree": 0}, "on_each_pair's_order": {"agree": 2, "disagree": 0, "too_close_to_tell": 1}, "mean_difference": -0.175, "mean_absolute_difference_as_percent_of_the_mean_size": 16.5, "mean_absolute_difference_in_changes_between_members_as_percent_of_their_mean_size": 7.2}, "LDA against r²SCAN+rVV10": {"on_each_member's_sign": {"agree": 3, "disagree": 0}, "on_each_pair's_order": {"agree": 2, "disagree": 0, "too_close_to_tell": 1}, "mean_difference": -0.123, "mean_absolute_difference_as_percent_of_the_mean_size": 11.6, "mean_absolute_difference_in_changes_between_members_as_percent_of_their_mean_size": 28.0}, "one-shot HSE06 against r²SCAN+rVV10": {"on_each_member's_sign": {"agree": 3, "disagree": 0}, "on_each_pair's_order": {"agree": 2, "disagree": 0, "too_close_to_tell": 1}, "mean_difference": -0.185, "mean_absolute_difference_as_percent_of_the_mean_size": 17.4, "mean_absolute_difference_in_changes_between_members_as_percent_of_their_mean_size": 16.0}}}, {"quantity": "the change in the top's vacuum level over the bottom's, with the dopants in the top layer, in eV", "methods_and_checks": ["Single points, in VASP unless another code is named, on r²SCAN+rVV10 structures that the learned potential PET-MAD searched, at 0 K with static nuclei. One-shot HSE06 is HSE06's energy and levels on r²SCAN+rVV10's orbitals, without self-consistency. Each member is in the lowest form that was found to keep its phase and its dopants' depth, and their sites in those needn't be alike. It hasn't been checked against measurements. A search with twice the effort, from another seed, found a lower form, by over 0.05 eV a cell, in 3 of 35 of the dopants' depths that keep their phase. The largest gain was 1.05 eV a cell, or 70% of their mean solution energy. A doped film often has several nearly tied forms, and which is lowest can change the vacuum's step by 1 eV, or as much as its whole size."], "members": [{"member": "HfO2", "note": "The film leaves its phase with the dopants in the second layer, so no value here counts from that. The undoped film may have such a lower form too, whether or not its own record has found one, so this doesn't show that the dopants cause it. With the dopants in the middle, a lower form only narrowly fails our mark for keeping the phase, so no value here counts from there.", "r²SCAN+rVV10": -0.31, "r²SCAN": -0.31, "PBEsol": -0.27, "LDA": -0.26}, {"member": "ZrO2", "r²SCAN+rVV10": -0.25, "r²SCAN": -0.24, "PBEsol": -0.22, "LDA": -0.21}, {"member": "Hf0.5Zr0.5O2", "note": "Its record lists doubts. With the dopants in the middle, a lower form only narrowly fails our mark for keeping the phase, so no value here counts from there.", "r²SCAN+rVV10": -0.24, "r²SCAN": -0.23, "PBEsol": -0.21, "LDA": -0.2}], "agreement": {"margin": 0.05, "all methods": {"on_each_member's_sign": {"agree": 3, "disagree": 0}, "on_each_pair's_order": {"agree": 1, "disagree": 0, "too_close_to_tell": 2}}, "r²SCAN against r²SCAN+rVV10": {"on_each_member's_sign": {"agree": 3, "disagree": 0}, "on_each_pair's_order": {"agree": 2, "disagree": 0, "too_close_to_tell": 1}, "mean_difference": 0.00667, "mean_absolute_difference_as_percent_of_the_mean_size": 2.5, "mean_absolute_difference_in_changes_between_members_as_percent_of_their_mean_size": null}, "PBEsol against r²SCAN+rVV10": {"on_each_member's_sign": {"agree": 3, "disagree": 0}, "on_each_pair's_order": {"agree": 1, "disagree": 0, "too_close_to_tell": 2}, "mean_difference": 0.0333, "mean_absolute_difference_as_percent_of_the_mean_size": 12.5, "mean_absolute_difference_in_changes_between_members_as_percent_of_their_mean_size": null}, "LDA against r²SCAN+rVV10": {"on_each_member's_sign": {"agree": 3, "disagree": 0}, "on_each_pair's_order": {"agree": 1, "disagree": 0, "too_close_to_tell": 2}, "mean_difference": 0.0433, "mean_absolute_difference_as_percent_of_the_mean_size": 16.2, "mean_absolute_difference_in_changes_between_members_as_percent_of_their_mean_size": null}}}]}